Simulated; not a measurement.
{"series": "Ions by the loss of OH2 from MMe(OH2), in the gas", "what_changes": "the central atom, M", "about": "These values are gathered from the members' own records, and the series may have further members that aren't given here. A pair of members is compared in the methods that have both. The methods disagree on it if two put it in opposite orders, each by more than any stated margin, and it's otherwise too close to tell if one is within that margin. Signs are counted likewise. A percentage is null where the mean size is within the margin. Agreement between methods doesn't show that they're right.", "quantities": [{"quantity": "the threshold at 0 K of dissociative ionisation, in eV", "methods_and_checks": ["A threshold is the least energy that an electron has to bring for the parts at rest, with no barrier or resonance calculated, and a negative one means that the step gives out energy. Single points in PySCF, in a triple-zeta basis with diffuse functions (quadruple zeta for CCSD(T)), on ωB97X-D3(BJ) structures, with a shared spin–orbit shift and, unless the value is vertical, zero-point energy. A member may never have been made. Each ion has the lowest form that any start reached. Other isomers weren't searched for, and may lie lower. The check that follows covers only the members that are marked as within it. On 16 measured thresholds of dissociative ionisation (of halomethanes, three hydrides and three carbonyls), ωB97M-V is off by a mean of 0.25 eV (2.1%), which passes the limit of 3% that was set beforehand, as do its trends."], "members": [{"member": "e⁻ + BMe(OH2) → BMe⁺ + H2O + 2 e⁻", "note": "BMe(OH2) has its OH2 only loosely held, 2.3 Å from B at the nearest, with no true bond.", "ωB97M-V": 8.97, "PBE0-D3(BJ)": 8.76, "r²SCAN-D4": 8.56, "B2GP-PLYP-D3(BJ)": 8.8, "CCSD(T)": 9.02}, {"member": "e⁻ + AlMe(OH2) → AlMe⁺ + H2O + 2 e⁻", "ωB97M-V": 8.02, "PBE0-D3(BJ)": 7.95, "r²SCAN-D4": 7.9, "B2GP-PLYP-D3(BJ)": 7.94, "CCSD(T)": 8.12}, {"member": "e⁻ + GaMe(OH2) → GaMe⁺ + H2O + 2 e⁻", "ωB97M-V": 8.02, "PBE0-D3(BJ)": 7.92, "r²SCAN-D4": 7.96, "B2GP-PLYP-D3(BJ)": 7.96, "CCSD(T)": 8.07}, {"member": "e⁻ + InMe(OH2) → InMe⁺ + H2O + 2 e⁻", "ωB97M-V": 7.64, "PBE0-D3(BJ)": 7.51, "r²SCAN-D4": 7.52, "B2GP-PLYP-D3(BJ)": 7.55, "CCSD(T)": 7.64}], "agreement": {"margin": 0.05, "all methods": {"on_each_member's_sign": {"agree": 4, "disagree": 0}, "on_each_pair's_order": {"agree": 5, "disagree": 0, "too_close_to_tell": 1}}, "PBE0-D3(BJ) against ωB97M-V": {"on_each_member's_sign": {"agree": 4, "disagree": 0}, "on_each_pair's_order": {"agree": 5, "disagree": 0, "too_close_to_tell": 1}, "mean_difference": -0.127, "mean_absolute_difference_as_percent_of_the_mean_size": 1.6, "mean_absolute_difference_in_changes_between_members_as_percent_of_their_mean_size": 11.3}, "r²SCAN-D4 against ωB97M-V": {"on_each_member's_sign": {"agree": 4, "disagree": 0}, "on_each_pair's_order": {"agree": 5, "disagree": 0, "too_close_to_tell": 1}, "mean_difference": -0.177, "mean_absolute_difference_as_percent_of_the_mean_size": 2.2, "mean_absolute_difference_in_changes_between_members_as_percent_of_their_mean_size": 26.3}, "B2GP-PLYP-D3(BJ) against ωB97M-V": {"on_each_member's_sign": {"agree": 4, "disagree": 0}, "on_each_pair's_order": {"agree": 5, "disagree": 0, "too_close_to_tell": 1}, "mean_difference": -0.1, "mean_absolute_difference_as_percent_of_the_mean_size": 1.2, "mean_absolute_difference_in_changes_between_members_as_percent_of_their_mean_size": 8.5}, "CCSD(T) against ωB97M-V": {"on_each_member's_sign": {"agree": 4, "disagree": 0}, "on_each_pair's_order": {"agree": 5, "disagree": 0, "too_close_to_tell": 1}, "mean_difference": 0.05, "mean_absolute_difference_as_percent_of_the_mean_size": 0.6, "mean_absolute_difference_in_changes_between_members_as_percent_of_their_mean_size": 7.5}}}]}